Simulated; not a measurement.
{"material": "amorphous Mg₀.₈Ga₀.₂O₁.₁ on monolayer WSe₂", "family": "amorphous insulators on monolayer channels", "design": {"channel": "WSe2", "host": "Mg", "guest": "Ga", "share": 0.2, "nitrogen": 0}, "what": "one periodic stack of amorphous Mg₀.₈Ga₀.₂O₁.₁ and monolayer WSe₂, with two interfaces", "formula": "Ga14Mg56W12H8O81Se24", "method": "A stack is periodic, with one perfect trigonal prismatic sheet of 12 formula units between the two faces of a film of the insulator. The film was melted and quenched alone by the learned potential PET-MAD, with every mass set to 25 u, and four hydrogens on each face, which extra anions balance (two H₂O in an oxide). Restraints kept it within 21 Å, the anions apart, and each hydrogen on an anion near its face. That potential, with D3's dispersion, laid the sheet on the film and set the stack's height. Then r²SCAN+rVV10 relaxed its atoms for up to about eight steps at Γ, and r²SCAN at one other k-point lined up the sheet and the film's middle by the potentials at their atoms. The insulator's edges are medians over 6 cells of the glass alone, which PET-MAD quenched and r²SCAN relaxed. They are from PBE0 with 1/ε∞ of exact exchange, in one snapshot of PET-MAD's zero-point and 300 K vibrations. The sheet is cut from the 2H crystal, as r²SCAN+rVV10 relaxes that. Its edges are the free sheet's in HSE06, each moved as spin–orbit coupling moves r²SCAN's. The code is our DFT code, but for the crystal, the spin–orbit shifts and the glass's ε∞, which are VASP's.", "check_against_measurements": {"summary": "This method failed its check, against 20 barriers for holes by photoemission on MoS₂ and WS₂ of one or more layers. A change of insulator was 1.31 eV off (root mean square), where 0.5 was allowed and predicting no change gives 1.28. The values were 1.0 eV off, and the worst, one each of TiO₂ and ZnO, 2.5 eV. Three changes of channel on silica were 0.95 eV off, against 0.57. Six conduction edges by internal photoemission were from 0.4 eV too low to 1.4 eV too high. These figures are from before hydrogen was tethered to the anions in the melt. The channel's gap, which the barrier for electrons subtracts, is unchecked, as are the density, the permittivity and the bonds.", "properties": {}}, "caveats": ["The barriers rest on the dipoles of the film's faces, which the potential and the assumed amount of hydrogen set, and the standard errors leave that out. The potential feels no long-range field, and nothing keeps a film unpolarised. So a stack's barriers are for the film's middle, between faces whose own can differ by 2 eV. An insulator that is grown on a sheet may meet it quite differently, and its screening of the sheet's gap isn't included.", "A stack has a gap if r²SCAN gives it over 0.3 eV at its one k-point. The others are averaged in, and the mean is unsound if they are the majority.", "By our own rule, a cell is partly crystallised if its cations' strongest Bragg peak is over half a perfect crystal's. Glassy ones have 0.15 to 0.4 of it, and some lie between.", "The hybrid's gaps of these glasses can miss those of real films by about 2 eV either way. Silica's is 9.9 eV against a measured 8.9 (Afanas'ev and Stesmans, 2000).", "The quick quench leaves defects in some films, such as molecules of water, or silicon with under four anions."], "this_stack": {"electron_barrier_ev": 1.335, "hole_barrier_ev": 2.24, "r2scan_gap_at_one_k_point_ev": 2.094}, "mean_of_all_stacks": {"electron_barrier_ev": 1.534, "hole_barrier_ev": 2.04, "percent_with_a_gap": 100.0}, "partly_crystallised": false, "strongest_bragg_peak_of_the_cations": 0.216, "closest_pair_across_without_hydrogen": {"atoms": "Se–O", "angstrom": 2.95}, "hydrogens_on_no_anion": 0, "oxygens_with_two_or_more_hydrogens": 0, "quench_ps": 15.0, "structure_from_learned_potential": {"lattice_angstrom": [[11.424, 0.0, 0.0], [-5.712, 9.894, 0.0], [0.0, 0.0, 24.714]], "sites_fractional": [["W", 0.1764, 0.6823, 0.0529], ["Se", 0.843, 0.3478, 0.9857], ["Se", 0.8419, 0.3482, 0.1198], ["W", 0.3423, 0.0141, 0.0524], ["Se", 0.0094, 0.6823, 0.986], ["Se", 0.0086, 0.6812, 0.1198], ["W", 0.1755, 0.1822, 0.0533], ["Se", 0.8417, 0.8485, 0.9862], ["Se", 0.8426, 0.8485, 0.1209], ["W", 0.3416, 0.5145, 0.0537], ["Se", 0.0087, 0.1811, 0.9859], ["Se", 0.0088, 0.1815, 0.1207], ["W", 0.5096, 0.85, 0.0532], ["Se", 0.1757, 0.5147, 0.9859], ["Se", 0.1754, 0.516, 0.1204], ["W", 0.5091, 0.3496, 0.0523], ["Se", 0.1756, 0.0157, 0.986], ["Se", 0.1767, 0.015, 0.1201], ["W", 0.6764, 0.6822, 0.0537], ["Se", 0.3413, 0.3485, 0.9859], ["Se", 0.3433, 0.3484, 0.1206], ["W", 0.842, 0.0148, 0.0534], ["Se", 0.509, 0.6828, 0.9878], ["Se", 0.5089, 0.6821, 0.1207], ["W", 0.6769, 0.1805, 0.0522], ["Se", 0.3427, 0.8481, 0.985], ["Se", 0.343, 0.8493, 0.1199], ["W", 0.842, 0.5148, 0.0526], ["Se", 0.5086, 0.1806, 0.9856], ["Se", 0.511, 0.1828, 0.1175], ["W", 0.0086, 0.8486, 0.0531], ["Se", 0.6761, 0.5163, 0.9856], ["Se", 0.6757, 0.5143, 0.1203], ["W", 0.0092, 0.348, 0.0532], ["Se", 0.6763, 0.0138, 0.9851], ["Se", 0.6756, 0.0154, 0.1205], ["O", 0.9657, 0.5028, 0.8656], ["Mg", 0.447, 0.3206, 0.6081], ["O", 0.4582, 0.4268, 0.5284], ["O", 0.5943, 0.9183, 0.4683], ["O", 0.1734, 0.5302, 0.3295], ["O", 0.8572, 0.7227, 0.5942], ["Mg", 0.1524, 0.0582, 0.5684], ["Mg", 0.8132, 0.2382, 0.4872], ["O", 0.1193, 0.9705, 0.7057], ["O", 0.4916, 0.004, 0.8196], ["O", 0.8886, 0.7949, 0.7627], ["Mg", 0.1151, 0.5566, 0.8102], ["O", 0.7761, 0.5461, 0.8211], ["Mg", 0.645, 0.3421, 0.5208], ["O", 0.8808, 0.7748, 0.3405], ["Ga", 0.7444, 0.618, 0.7612], ["Mg", 0.8762, 0.1668, 0.2735], ["Ga", 0.9865, 0.2368, 0.3828], ["O", 0.0779, 0.011, 0.4026], ["O", 0.2084, 0.4957, 0.5349], ["O", 0.0766, 0.1361, 0.7886], ["Ga", 0.9006, 0.0792, 0.5729], ["Mg", 0.2851, 0.9231, 0.2481], ["Mg", 0.573, 0.1084, 0.2871], ["O", 0.9424, 0.6009, 0.2662], ["Mg", 0.8552, 0.4974, 0.4431], ["O", 0.4204, 0.729, 0.8228], ["O", 0.8558, 0.9407, 0.5186], ["O", 0.7746, 0.9282, 0.8274], ["Mg", 0.3027, 0.976, 0.5249], ["Ga", 0.6895, 0.717, 0.3658], ["O", 0.0627, 0.623, 0.5583], ["Mg", 0.7852, 0.3675, 0.8265], ["Mg", 0.0158, 0.0175, 0.4732], ["O", 0.1573, 0.7993, 0.3536], ["Mg", 0.2418, 0.1824, 0.3807], ["O", 0.9911, 0.6836, 0.6795], ["Mg", 0.6085, 0.7617, 0.8385], ["O", 0.1045, 0.9144, 0.2616], ["O", 0.843, 0.2291, 0.7935], ["Mg", 0.3857, 0.5302, 0.7992], ["O", 0.3578, 0.1177, 0.3463], ["O", 0.7153, 0.723, 0.4402], ["O", 0.9987, 0.8571, 0.8704], ["Mg", 0.0096, 0.8475, 0.6391], ["Mg", 0.7349, 0.7987, 0.5933], ["O", 0.6681, 0.7835, 0.6657], ["O", 0.4153, 0.8931, 0.2943], ["Mg", 0.9417, 0.9656, 0.3456], ["Mg", 0.2957, 0.9253, 0.8055], ["Mg", 0.9572, 0.9561, 0.8169], ["Mg", 0.9799, 0.4615, 0.2992], ["O", 0.8664, 0.1301, 0.4349], ["O", 0.6623, 0.1799, 0.5407], ["Mg", 0.7364, 0.2933, 0.3666], ["O", 0.7191, 0.9795, 0.5918], ["O", 0.6372, 0.3778, 0.5999], ["Mg", 0.4208, 0.7879, 0.7458], ["O", 0.5867, 0.7011, 0.5384], ["Mg", 0.0491, 0.295, 0.7755], ["Mg", 0.0947, 0.3253, 0.492], ["Mg", 0.6866, 0.0087, 0.3982], ["O", 0.3516, 0.1598, 0.5538], ["Mg", 0.5863, 0.8696, 0.2843], ["O", 0.3493, 0.9228, 0.7223], ["O", 0.3226, 0.1007, 0.828], ["O", 0.612, 0.6675, 0.772], ["Mg", 0.4867, 0.1644, 0.4157], ["Mg", 0.5377, 0.605, 0.6901], ["O", 0.5831, 0.0871, 0.3697], ["O", 0.8862, 0.2781, 0.3363], ["O", 0.6256, 0.2612, 0.7667], ["O", 0.6202, 0.3092, 0.8746], ["Mg", 0.4477, 0.2626, 0.2945], ["Mg", 0.0376, 0.4392, 0.5868], ["Ga", 0.6885, 0.8333, 0.4861], ["O", 0.9808, 0.4158, 0.4664], ["O", 0.1935, 0.4418, 0.815], ["O", 0.0077, 0.0366, 0.6179], ["O", 0.0244, 0.157, 0.3195], ["O", 0.424, 0.1183, 0.2389], ["O", 0.3986, 0.2002, 0.6761], ["O", 0.3892, 0.259, 0.4346], ["Mg", 0.5815, 0.9859, 0.5462], ["O", 0.6734, 0.1429, 0.6764], ["O", 0.6941, 0.0513, 0.2565], ["O", 0.6395, 0.5778, 0.3141], ["O", 0.0256, 0.3478, 0.2439], ["Ga", 0.3304, 0.2641, 0.5], ["O", 0.1312, 0.7431, 0.8033], ["Mg", 0.5822, 0.4494, 0.849], ["Mg", 0.2252, 0.7515, 0.5986], ["O", 0.9463, 0.2502, 0.5519], ["Mg", 0.8079, 0.2962, 0.7201], ["O", 0.1022, 0.9169, 0.5095], ["Ga", 0.2548, 0.4702, 0.6773], ["Mg", 0.5447, 0.068, 0.7376], ["O", 0.3739, 0.6042, 0.7238], ["O", 0.1446, 0.1882, 0.5121], ["Mg", 0.7486, 0.8417, 0.7363], ["Mg", 0.0546, 0.7969, 0.7428], ["O", 0.8899, 0.5027, 0.365], ["Ga", 0.2878, 0.0166, 0.6768], ["O", 0.1995, 0.7296, 0.2286], ["Ga", 0.4675, 0.5489, 0.3065], ["O", 0.3802, 0.8595, 0.5469], ["Mg", 0.301, 0.6919, 0.282], ["O", 0.0339, 0.6767, 0.4542], ["O", 0.6078, 0.9296, 0.7424], ["Mg", 0.0508, 0.1067, 0.701], ["O", 0.3945, 0.4733, 0.6347], ["O", 0.3426, 0.3641, 0.2996], ["Ga", 0.0134, 0.7576, 0.3067], ["Mg", 0.3939, 0.8253, 0.4674], ["O", 0.8817, 0.409, 0.6437], ["Mg", 0.7661, 0.5151, 0.3065], ["O", 0.4585, 0.6757, 0.2648], ["O", 0.2545, 0.6524, 0.4384], ["Mg", 0.5229, 0.3328, 0.7291], ["Mg", 0.2883, 0.5281, 0.3957], ["Mg", 0.2638, 0.2216, 0.8045], ["Mg", 0.9623, 0.676, 0.8514], ["O", 0.7227, 0.8929, 0.3473], ["Mg", 0.3969, 0.546, 0.5595], ["Mg", 0.786, 0.5445, 0.6325], ["O", 0.6647, 0.5165, 0.7001], ["O", 0.1617, 0.3299, 0.4094], ["Mg", 0.1649, 0.3493, 0.2955], ["O", 0.642, 0.3156, 0.3029], ["O", 0.1195, 0.3077, 0.6981], ["Ga", 0.7657, 0.0502, 0.7827], ["Ga", 0.022, 0.5438, 0.6852], ["Mg", 0.6259, 0.5737, 0.4945], ["Ga", 0.5067, 0.1655, 0.8355], ["O", 0.5246, 0.5783, 0.8723], ["Mg", 0.3567, 0.9476, 0.3599], ["O", 0.8585, 0.0376, 0.7196], ["Ga", 0.1197, 0.5843, 0.4931], ["Mg", 0.6995, 0.9837, 0.6691], ["O", 0.3426, 0.9604, 0.4434], ["Mg", 0.9497, 0.7035, 0.5263], ["Mg", 0.7055, 0.2541, 0.6137], ["O", 0.688, 0.3005, 0.4434], ["O", 0.1748, 0.5707, 0.6463], ["O", 0.4381, 0.3813, 0.7897], ["O", 0.9788, 0.4618, 0.7508], ["O", 0.7703, 0.5356, 0.5031], ["Mg", 0.1296, 0.8731, 0.429], ["O", 0.4763, 0.6177, 0.3762], ["Mg", 0.0951, 0.621, 0.387], ["O", 0.2078, 0.9194, 0.6123], ["H", 0.46, 0.1498, 0.2031], ["H", 0.1011, 0.6775, 0.2286], ["H", 0.0457, 0.3754, 0.2067], ["H", 0.0535, 0.9023, 0.229], ["H", 0.4026, 0.7762, 0.8509], ["H", 0.056, 0.905, 0.9005], ["H", 0.982, 0.4725, 0.8996], ["H", 0.4836, 0.5689, 0.9072]]}, "structure_after_r2scan": {"lattice_angstrom": [[11.424, 0.0, 0.0], [-5.712, 9.894, 0.0], [0.0, 0.0, 24.714]], "sites_fractional": [["W", 0.1866, 0.6962, 0.0537], ["Se", 0.852, 0.361, 0.9856], ["Se", 0.8512, 0.3616, 0.1207], ["W", 0.3508, 0.027, 0.0533], ["Se", 0.0194, 0.6958, 0.9861], ["Se", 0.0177, 0.6948, 0.1205], ["W", 0.1858, 0.1955, 0.0531], ["Se", 0.8514, 0.8623, 0.9856], ["Se", 0.8515, 0.862, 0.1213], ["W", 0.3518, 0.5287, 0.0533], ["Se", 0.0182, 0.1953, 0.9858], ["Se", 0.0187, 0.1946, 0.1205], ["W", 0.5193, 0.8646, 0.0534], ["Se", 0.1858, 0.5295, 0.9857], ["Se", 0.1866, 0.5298, 0.1214], ["W", 0.519, 0.3634, 0.052], ["Se", 0.1853, 0.0287, 0.9857], ["Se", 0.1851, 0.0287, 0.121], ["W", 0.6862, 0.6955, 0.0533], ["Se", 0.3511, 0.3619, 0.9851], ["Se", 0.3529, 0.3623, 0.1207], ["W", 0.8505, 0.028, 0.0532], ["Se", 0.5195, 0.6982, 0.9869], ["Se", 0.5193, 0.6965, 0.1209], ["W", 0.6866, 0.194, 0.0523], ["Se", 0.3518, 0.8621, 0.9853], ["Se", 0.3529, 0.8627, 0.1216], ["W", 0.8512, 0.5279, 0.0528], ["Se", 0.5172, 0.1929, 0.9856], ["Se", 0.5212, 0.1974, 0.118], ["W", 0.018, 0.8625, 0.0533], ["Se", 0.6863, 0.5296, 0.9847], ["Se", 0.6851, 0.5281, 0.1207], ["W", 0.0193, 0.3629, 0.0534], ["Se", 0.6855, 0.0282, 0.9845], ["Se", 0.6854, 0.0294, 0.1214], ["O", 0.9672, 0.5018, 0.866], ["Mg", 0.4457, 0.3127, 0.6075], ["O", 0.4568, 0.4216, 0.5232], ["O", 0.5936, 0.9188, 0.4688], ["O", 0.1697, 0.5325, 0.3268], ["O", 0.857, 0.7201, 0.595], ["Mg", 0.1491, 0.0588, 0.5663], ["Mg", 0.8152, 0.2349, 0.4876], ["O", 0.1199, 0.9673, 0.7054], ["O", 0.4946, 0.9994, 0.8223], ["O", 0.8861, 0.7898, 0.7637], ["Mg", 0.1204, 0.5579, 0.8111], ["O", 0.773, 0.5403, 0.8223], ["Mg", 0.6538, 0.3483, 0.5226], ["O", 0.8705, 0.7605, 0.3483], ["Ga", 0.7421, 0.6132, 0.7624], ["Mg", 0.8692, 0.1607, 0.2749], ["Ga", 0.9853, 0.2303, 0.3817], ["O", 0.0737, 0.0039, 0.4014], ["O", 0.2085, 0.4924, 0.535], ["O", 0.0749, 0.1314, 0.7907], ["Ga", 0.8981, 0.0745, 0.573], ["Mg", 0.2645, 0.9496, 0.2694], ["Mg", 0.5637, 0.104, 0.2868], ["O", 0.9325, 0.5954, 0.2656], ["Mg", 0.8582, 0.4977, 0.4432], ["O", 0.4201, 0.7403, 0.8224], ["O", 0.8532, 0.9367, 0.5188], ["O", 0.7703, 0.9216, 0.8288], ["Mg", 0.2945, 0.9652, 0.5285], ["Ga", 0.6823, 0.7147, 0.3634], ["O", 0.0627, 0.6198, 0.5586], ["Mg", 0.7846, 0.3628, 0.8285], ["Mg", 0.0093, 0.015, 0.4709], ["O", 0.1545, 0.7982, 0.3528], ["Mg", 0.2383, 0.1662, 0.3783], ["O", 0.9906, 0.6792, 0.6798], ["Mg", 0.6008, 0.7561, 0.8392], ["O", 0.0643, 0.9156, 0.2723], ["O", 0.8423, 0.2251, 0.7947], ["Mg", 0.3866, 0.5233, 0.798], ["O", 0.328, 0.091, 0.3328], ["O", 0.7008, 0.7181, 0.4387], ["O", 0.9946, 0.8512, 0.8725], ["Mg", 0.0115, 0.8451, 0.6385], ["Mg", 0.7329, 0.7939, 0.5939], ["O", 0.6645, 0.7779, 0.6664], ["O", 0.4163, 0.8965, 0.2986], ["Mg", 0.9497, 0.9573, 0.339], ["Mg", 0.2976, 0.9167, 0.8059], ["Mg", 0.9536, 0.9507, 0.8184], ["Mg", 0.9731, 0.4568, 0.2991], ["O", 0.8677, 0.1254, 0.4351], ["O", 0.6615, 0.1779, 0.5413], ["Mg", 0.7313, 0.2918, 0.367], ["O", 0.7176, 0.976, 0.5929], ["O", 0.6383, 0.3771, 0.6005], ["Mg", 0.422, 0.7786, 0.7424], ["O", 0.5847, 0.6972, 0.539], ["Mg", 0.0513, 0.2932, 0.7771], ["Mg", 0.0962, 0.3239, 0.4907], ["Mg", 0.687, 0.0062, 0.3972], ["O", 0.3489, 0.1553, 0.5527], ["Mg", 0.5794, 0.8688, 0.2835], ["O", 0.3505, 0.9173, 0.7225], ["O", 0.3218, 0.0916, 0.8289], ["O", 0.6084, 0.6607, 0.7733], ["Mg", 0.502, 0.1549, 0.4299], ["Mg", 0.5375, 0.5968, 0.689], ["O", 0.5788, 0.0876, 0.373], ["O", 0.8806, 0.2731, 0.3376], ["O", 0.6222, 0.2539, 0.7688], ["O", 0.6181, 0.3048, 0.8769], ["Mg", 0.4405, 0.26, 0.2916], ["Mg", 0.0372, 0.4349, 0.5863], ["Ga", 0.6851, 0.8307, 0.4865], ["O", 0.9806, 0.4131, 0.4678], ["O", 0.1967, 0.4411, 0.8162], ["O", 0.0073, 0.0341, 0.6176], ["O", 0.0215, 0.1535, 0.3182], ["O", 0.4179, 0.1171, 0.2364], ["O", 0.4014, 0.1936, 0.6757], ["O", 0.3868, 0.2367, 0.431], ["Mg", 0.5803, 0.9831, 0.5474], ["O", 0.6754, 0.1404, 0.6778], ["O", 0.6876, 0.0515, 0.2548], ["O", 0.6371, 0.5855, 0.3056], ["O", 0.0158, 0.3415, 0.2435], ["Ga", 0.3309, 0.2567, 0.496], ["O", 0.1281, 0.7402, 0.8033], ["Mg", 0.5794, 0.4442, 0.8498], ["Mg", 0.225, 0.7432, 0.5997], ["O", 0.947, 0.2458, 0.5519], ["Mg", 0.8112, 0.2927, 0.7211], ["O", 0.0978, 0.9128, 0.5094], ["Ga", 0.2541, 0.4624, 0.676], ["Mg", 0.5448, 0.0631, 0.7384], ["O", 0.374, 0.5941, 0.7229], ["O", 0.1456, 0.1857, 0.5086], ["Mg", 0.7447, 0.8356, 0.7372], ["Mg", 0.0527, 0.7944, 0.7428], ["O", 0.8868, 0.5011, 0.3645], ["Ga", 0.2876, 0.0106, 0.6765], ["O", 0.1959, 0.7669, 0.2329], ["Ga", 0.4636, 0.5528, 0.2993], ["O", 0.3793, 0.8528, 0.5481], ["Mg", 0.2944, 0.7039, 0.2791], ["O", 0.0364, 0.6742, 0.4541], ["O", 0.6077, 0.9255, 0.7431], ["Mg", 0.0491, 0.1015, 0.7014], ["O", 0.393, 0.464, 0.6329], ["O", 0.3409, 0.3666, 0.294], ["Ga", 0.9985, 0.7427, 0.3108], ["Mg", 0.3927, 0.8188, 0.4691], ["O", 0.8822, 0.405, 0.6444], ["Mg", 0.7545, 0.51, 0.3056], ["O", 0.4472, 0.6782, 0.2592], ["O", 0.2553, 0.6483, 0.4379], ["Mg", 0.523, 0.3266, 0.7292], ["Mg", 0.2872, 0.5269, 0.3918], ["Mg", 0.2626, 0.2122, 0.8054], ["Mg", 0.9601, 0.6725, 0.8504], ["O", 0.7188, 0.8918, 0.3439], ["Mg", 0.3957, 0.5386, 0.5577], ["Mg", 0.7885, 0.5433, 0.6339], ["O", 0.6643, 0.5112, 0.7011], ["O", 0.1609, 0.3301, 0.4076], ["Mg", 0.1612, 0.3472, 0.293], ["O", 0.6325, 0.3113, 0.3043], ["O", 0.1194, 0.3021, 0.6993], ["Ga", 0.7662, 0.0461, 0.7838], ["Ga", 0.0231, 0.54, 0.6858], ["Mg", 0.6259, 0.5727, 0.4933], ["Ga", 0.5069, 0.1614, 0.8362], ["O", 0.5156, 0.5709, 0.8721], ["Mg", 0.3636, 0.9502, 0.3647], ["O", 0.8581, 0.0318, 0.7208], ["Ga", 0.1204, 0.5813, 0.4931], ["Mg", 0.7008, 0.9811, 0.6701], ["O", 0.3427, 0.9562, 0.4461], ["Mg", 0.9509, 0.7033, 0.5267], ["Mg", 0.7043, 0.2507, 0.6151], ["O", 0.6939, 0.3011, 0.446], ["O", 0.1754, 0.5655, 0.6467], ["O", 0.4363, 0.3726, 0.79], ["O", 0.9835, 0.4585, 0.7515], ["O", 0.7728, 0.5387, 0.5026], ["Mg", 0.1256, 0.8686, 0.4295], ["O", 0.4736, 0.6177, 0.3702], ["Mg", 0.0978, 0.6201, 0.3863], ["O", 0.2085, 0.9135, 0.612], ["H", 0.4486, 0.1332, 0.1996], ["H", 0.1001, 0.7044, 0.2278], ["H", 0.031, 0.3677, 0.2061], ["H", 0.0217, 0.8976, 0.2373], ["H", 0.4477, 0.8337, 0.8343], ["H", 0.0689, 0.9038, 0.8966], ["H", 0.9868, 0.472, 0.8994], ["H", 0.4602, 0.5523, 0.9038]]}, "definitions": "The barrier for holes is the channel's valence edge less the insulator's, and that for electrons is the insulator's conduction edge less the channel's. By our own rule, the glass's valence edge passes over one filled level for every 20 anions, which in oxides usually puts it 0.2 to 0.7 eV under the highest, and with nitrogen can put it further. Its conduction edge passes over up to as many empty levels that are spread over fewer than ten atoms.", "run_times": ["r²SCAN and HSE06 on the channel in our DFT code, 2 runs (3 to 12 atoms): 24 to 45 s each on 16 vCPUs (AMD EPYC, Intel Xeon).", "melt, quench and vibrations of the glass with PET-MAD, 6 runs (126 atoms): 2,726 to 3,379 s each on 4 vCPUs (AMD EPYC).", "r²SCAN relaxation of the glass in our DFT code, 6 runs (126 atoms): 96 to 227 s each on 16 vCPUs (AMD EPYC).", "levels of the glass in our DFT code, once with HSE06 and twice with dielectric-dependent PBE0, 6 runs (126 atoms): 321 to 551 s each on 16 vCPUs (AMD EPYC).", "melt and quench of the film with PET-MAD, 16 runs (159 atoms): 1,903 to 3,832 s each on 4 vCPUs (AMD EPYC).", "relaxation of the sheet on the film with PET-MAD and D3, 16 runs (195 atoms): 452 to 760 s each on 4 vCPUs (AMD EPYC).", "r²SCAN+rVV10 relaxation of the stack in our DFT code, 16 runs (195 atoms): 82 to 324 s each on 16 vCPUs (AMD EPYC, Intel Xeon)."]}